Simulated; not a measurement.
{"material": "amorphous AlTaO₄ on monolayer WS₂", "family": "amorphous insulators on monolayer channels", "design": {"channel": "WS2", "host": "Ta", "guest": "Al", "share": 0.5, "nitrogen": 0}, "what": "one periodic stack of amorphous AlTaO₄ and monolayer WS₂, with two interfaces", "formula": "Al20Ta20W12H8O84S24", "method": "A stack is periodic, with one perfect trigonal prismatic sheet of 12 formula units between the two faces of a film of the insulator. The film was melted and quenched alone by the learned potential PET-MAD, with every mass set to 25 u, and four hydrogens on each face, which extra anions balance (two H₂O in an oxide). Restraints kept it within 21 Å, the anions apart, and each hydrogen on an anion near its face. That potential, with D3's dispersion, laid the sheet on the film and set the stack's height. Then r²SCAN+rVV10 relaxed its atoms for up to about eight steps at Γ, and r²SCAN at one other k-point lined up the sheet and the film's middle by the potentials at their atoms. The insulator's edges are medians over 6 cells of the glass alone, which PET-MAD quenched and r²SCAN relaxed. They are from PBE0 with 1/ε∞ of exact exchange, in one snapshot of PET-MAD's zero-point and 300 K vibrations. The sheet is cut from the 2H crystal, as r²SCAN+rVV10 relaxes that. Its edges are the free sheet's in HSE06, each moved as spin–orbit coupling moves r²SCAN's. The code is our DFT code, but for the crystal, the spin–orbit shifts and the glass's ε∞, which are VASP's.", "check_against_measurements": {"summary": "This method failed its check, against 20 barriers for holes by photoemission on MoS₂ and WS₂ of one or more layers. A change of insulator was 1.31 eV off (root mean square), where 0.5 was allowed and predicting no change gives 1.28. The values were 1.0 eV off, and the worst, one each of TiO₂ and ZnO, 2.5 eV. Three changes of channel on silica were 0.95 eV off, against 0.57. Six conduction edges by internal photoemission were from 0.4 eV too low to 1.4 eV too high. These figures are from before hydrogen was tethered to the anions in the melt. The channel's gap, which the barrier for electrons subtracts, is unchecked, as are the density, the permittivity and the bonds.", "properties": {}}, "caveats": ["The barriers rest on the dipoles of the film's faces, which the potential and the assumed amount of hydrogen set, and the standard errors leave that out. The potential feels no long-range field, and nothing keeps a film unpolarised. So a stack's barriers are for the film's middle, between faces whose own can differ by 2 eV. An insulator that is grown on a sheet may meet it quite differently, and its screening of the sheet's gap isn't included.", "A stack has a gap if r²SCAN gives it over 0.3 eV at its one k-point. The others are averaged in, and the mean is unsound if they are the majority.", "By our own rule, a cell is partly crystallised if its cations' strongest Bragg peak is over half a perfect crystal's. Glassy ones have 0.15 to 0.4 of it, and some lie between.", "The hybrid's gaps of these glasses can miss those of real films by about 2 eV either way. Silica's is 9.9 eV against a measured 8.9 (Afanas'ev and Stesmans, 2000).", "The quick quench leaves defects in some films, such as molecules of water, or silicon with under four anions."], "against_photoemission": "This very pair wasn't compared. In the check's Al₂O₃ on monolayer WS₂, the barrier for holes is 0.32 eV above one group's measured value. This design may miss by another amount.", "this_stack": {"electron_barrier_ev": 1.223, "hole_barrier_ev": 3.048, "r2scan_gap_at_one_k_point_ev": 2.492}, "mean_of_all_stacks": {"electron_barrier_ev": 1.162, "hole_barrier_ev": 3.11, "percent_with_a_gap": 100.0}, "partly_crystallised": false, "strongest_bragg_peak_of_the_cations": 0.188, "closest_pair_across_without_hydrogen": {"atoms": "S–O", "angstrom": 3.01}, "hydrogens_on_no_anion": 0, "oxygens_with_two_or_more_hydrogens": 0, "quench_ps": 13.8, "structure_from_learned_potential": {"lattice_angstrom": [[10.97, 0.0, 0.0], [-5.485, 9.5, 0.0], [0.0, 0.0, 27.294]], "sites_fractional": [["W", 0.1612, 0.6797, 0.064], ["S", 0.8262, 0.3452, 0.0075], ["S", 0.8277, 0.3468, 0.1218], ["W", 0.3258, 0.012, 0.065], ["S", 0.994, 0.6791, 0.0068], ["S", 0.9947, 0.6804, 0.1211], ["W", 0.1599, 0.1791, 0.0638], ["S", 0.8279, 0.8472, 0.0066], ["S", 0.8278, 0.8466, 0.1212], ["W", 0.3279, 0.515, 0.0633], ["S", 0.9936, 0.1797, 0.0068], ["S", 0.9949, 0.1797, 0.1214], ["W", 0.4946, 0.8465, 0.0642], ["S", 0.1596, 0.5126, 0.0065], ["S", 0.1617, 0.5136, 0.1211], ["W", 0.4947, 0.347, 0.0641], ["S", 0.1617, 0.0133, 0.0067], ["S", 0.1597, 0.0137, 0.1215], ["W", 0.6609, 0.6802, 0.0638], ["S", 0.3276, 0.3463, 0.0067], ["S", 0.3283, 0.3488, 0.1193], ["W", 0.8271, 0.013, 0.0642], ["S", 0.4952, 0.6811, 0.0063], ["S", 0.4942, 0.6798, 0.1211], ["W", 0.6605, 0.1791, 0.0649], ["S", 0.3282, 0.8477, 0.007], ["S", 0.3274, 0.8456, 0.1216], ["W", 0.8277, 0.5129, 0.0643], ["S", 0.492, 0.1783, 0.0089], ["S", 0.4933, 0.1802, 0.1221], ["W", 0.9943, 0.8467, 0.0638], ["S", 0.6612, 0.5123, 0.0069], ["S", 0.6609, 0.5138, 0.1212], ["W", 0.994, 0.3461, 0.0644], ["S", 0.6607, 0.0144, 0.0071], ["S", 0.6606, 0.0127, 0.1219], ["Al", 0.2248, 0.1602, 0.8538], ["O", 0.2685, 0.0479, 0.7039], ["O", 0.2009, 0.884, 0.7832], ["Ta", 0.6753, 0.9561, 0.6425], ["Ta", 0.6139, 0.9188, 0.7809], ["O", 0.1649, 0.445, 0.3948], ["Ta", 0.0021, 0.2093, 0.7728], ["Al", 0.1346, 0.7194, 0.5143], ["O", 0.9702, 0.9334, 0.3391], ["O", 0.5004, 0.3867, 0.4435], ["Ta", 0.0827, 0.9963, 0.6851], ["O", 0.5181, 0.8739, 0.6023], ["Ta", 0.6122, 0.5509, 0.402], ["O", 0.0816, 0.859, 0.5224], ["O", 0.664, 0.6789, 0.3393], ["O", 0.6197, 0.1926, 0.9214], ["Ta", 0.3303, 0.6161, 0.3992], ["O", 0.3369, 0.8041, 0.5181], ["O", 0.0706, 0.1391, 0.6527], ["O", 0.2679, 0.4731, 0.2721], ["O", 0.2362, 0.2326, 0.2195], ["O", 0.7703, 0.9865, 0.287], ["O", 0.1579, 0.4244, 0.7794], ["O", 0.629, 0.7925, 0.5275], ["O", 0.7246, 0.2258, 0.2466], ["O", 0.1916, 0.7848, 0.875], ["O", 0.091, 0.5181, 0.5176], ["O", 0.9234, 0.7246, 0.8186], ["O", 0.066, 0.8946, 0.6302], ["O", 0.5162, 0.3738, 0.5425], ["O", 0.429, 0.1425, 0.2707], ["O", 0.448, 0.4739, 0.7889], ["O", 0.9536, 0.172, 0.3566], ["O", 0.5228, 0.1026, 0.5409], ["O", 0.2805, 0.3558, 0.5941], ["Al", 0.0013, 0.7816, 0.5798], ["Ta", 0.3538, 0.2, 0.4298], ["O", 0.1032, 0.9893, 0.8591], ["O", 0.8979, 0.4008, 0.4271], ["Ta", 0.3429, 0.5389, 0.7588], ["O", 0.7397, 0.9264, 0.3943], ["O", 0.7024, 0.7935, 0.7838], ["O", 0.3954, 0.0699, 0.4552], ["O", 0.9312, 0.8275, 0.7178], ["Ta", 0.6693, 0.4081, 0.6858], ["O", 0.7747, 0.1509, 0.6344], ["O", 0.3567, 0.2307, 0.8999], ["Ta", 0.5067, 0.2044, 0.8784], ["Al", 0.0751, 0.1116, 0.3562], ["O", 0.6388, 0.9201, 0.708], ["O", 0.0258, 0.1604, 0.5484], ["Ta", 0.8244, 0.1889, 0.2979], ["O", 0.0642, 0.0961, 0.7495], ["O", 0.2597, 0.2383, 0.4944], ["O", 0.5912, 0.9263, 0.8483], ["O", 0.2592, 0.7283, 0.422], ["O", 0.5085, 0.0131, 0.7608], ["Al", 0.0954, 0.2458, 0.6029], ["Al", 0.9271, 0.4628, 0.4869], ["O", 0.527, 0.2763, 0.73], ["Al", 0.375, 0.2512, 0.3041], ["O", 0.4277, 0.4938, 0.3702], ["Ta", 0.7825, 0.8763, 0.3353], ["Al", 0.8797, 0.4868, 0.373], ["Al", 0.7029, 0.6848, 0.6122], ["O", 0.3766, 0.5454, 0.5175], ["O", 0.5953, 0.9587, 0.4676], ["O", 0.6711, 0.5649, 0.6615], ["Ta", 0.6819, 0.8494, 0.4601], ["O", 0.9638, 0.269, 0.7154], ["O", 0.1542, 0.1432, 0.4151], ["Ta", 0.4416, 0.7166, 0.5514], ["O", 0.7145, 0.4774, 0.3765], ["O", 0.4862, 0.4213, 0.2839], ["O", 0.4064, 0.0232, 0.8466], ["O", 0.1968, 0.2077, 0.3107], ["Al", 0.1581, 0.2928, 0.2607], ["O", 0.9777, 0.2277, 0.4545], ["Ta", 0.6153, 0.287, 0.5596], ["Al", 0.0977, 0.8411, 0.8385], ["O", 0.7561, 0.699, 0.4428], ["Al", 0.3631, 0.3834, 0.5337], ["Al", 0.3592, 0.5144, 0.6294], ["O", 0.8876, 0.3507, 0.3397], ["O", 0.3463, 0.5049, 0.6923], ["O", 0.8223, 0.681, 0.5742], ["O", 0.5516, 0.7131, 0.2535], ["O", 0.7895, 0.3688, 0.5297], ["O", 0.0925, 0.8728, 0.4232], ["O", 0.2929, 0.9016, 0.3449], ["O", 0.9688, 0.6371, 0.4785], ["Al", 0.4577, 0.9801, 0.4919], ["Al", 0.9598, 0.7948, 0.4664], ["O", 0.3497, 0.1972, 0.8012], ["Ta", 0.3563, 0.0464, 0.765], ["O", 0.6162, 0.3469, 0.834], ["O", 0.0819, 0.6763, 0.581], ["O", 0.2848, 0.6082, 0.6012], ["Al", 0.9823, 0.3166, 0.3962], ["Al", 0.5308, 0.3716, 0.7843], ["O", 0.9826, 0.247, 0.2576], ["O", 0.4312, 0.73, 0.773], ["O", 0.3972, 0.2037, 0.3645], ["Al", 0.9021, 0.3059, 0.6629], ["O", 0.1186, 0.2408, 0.8417], ["O", 0.9005, 0.9376, 0.4762], ["Ta", 0.4499, 0.9907, 0.305], ["O", 0.5164, 0.6849, 0.4347], ["O", 0.7004, 0.5223, 0.754], ["O", 0.036, 0.3723, 0.6167], ["O", 0.4513, 0.8867, 0.2562], ["O", 0.8437, 0.4212, 0.6816], ["Al", 0.1544, 0.7886, 0.3858], ["O", 0.7735, 0.8647, 0.63], ["O", 0.5213, 0.6254, 0.6022], ["O", 0.812, 0.0855, 0.7889], ["O", 0.0175, 0.6448, 0.3588], ["Ta", 0.0494, 0.1307, 0.4829], ["Ta", 0.4466, 0.5663, 0.298], ["O", 0.6038, 0.2925, 0.6287], ["Al", 0.1074, 0.5322, 0.582], ["Ta", 0.8128, 0.7176, 0.7678], ["O", 0.6308, 0.0892, 0.3319], ["O", 0.3947, 0.6947, 0.3386], ["H", 0.2919, 0.2938, 0.1934], ["H", 0.5235, 0.7862, 0.2491], ["H", 0.7711, 0.2631, 0.2157], ["H", 0.503, 0.1922, 0.2467], ["H", 0.1739, 0.7735, 0.9097], ["H", 0.3414, 0.927, 0.8615], ["H", 0.1619, 0.3399, 0.8491], ["H", 0.6151, 0.9871, 0.8765]]}, "structure_after_r2scan": {"lattice_angstrom": [[10.97, 0.0, 0.0], [-5.485, 9.5, 0.0], [0.0, 0.0, 27.294]], "sites_fractional": [["W", 0.124, 0.7328, 0.078], ["S", 0.7903, 0.3991, 0.0206], ["S", 0.7915, 0.399, 0.1355], ["W", 0.2901, 0.0658, 0.0782], ["S", 0.9569, 0.7322, 0.0205], ["S", 0.9575, 0.7329, 0.1356], ["W", 0.1237, 0.2322, 0.0778], ["S", 0.7903, 0.899, 0.0206], ["S", 0.7908, 0.8992, 0.1357], ["W", 0.2909, 0.5672, 0.0777], ["S", 0.9571, 0.2322, 0.0203], ["S", 0.9573, 0.2328, 0.1353], ["W", 0.4578, 0.8995, 0.0782], ["S", 0.1241, 0.5666, 0.0202], ["S", 0.1242, 0.5663, 0.1354], ["W", 0.4575, 0.3994, 0.0784], ["S", 0.1241, 0.0658, 0.0204], ["S", 0.1229, 0.0654, 0.1354], ["W", 0.6239, 0.7325, 0.0782], ["S", 0.2912, 0.3995, 0.0205], ["S", 0.2898, 0.4009, 0.1349], ["W", 0.7905, 0.0656, 0.0781], ["S", 0.4581, 0.7335, 0.0204], ["S", 0.4573, 0.7327, 0.1357], ["W", 0.6244, 0.232, 0.0781], ["S", 0.2911, 0.8998, 0.0206], ["S", 0.2906, 0.8992, 0.1357], ["W", 0.7907, 0.5659, 0.0783], ["S", 0.4573, 0.2327, 0.0212], ["S", 0.4578, 0.2317, 0.1356], ["W", 0.9572, 0.8992, 0.0779], ["S", 0.6239, 0.5655, 0.0208], ["S", 0.6241, 0.5662, 0.1359], ["W", 0.9578, 0.3995, 0.0778], ["S", 0.6242, 0.0656, 0.0207], ["S", 0.6241, 0.0653, 0.1358], ["Al", 0.2276, 0.154, 0.8466], ["O", 0.2881, 0.0435, 0.6976], ["O", 0.2196, 0.8838, 0.7774], ["Ta", 0.691, 0.9453, 0.6346], ["Ta", 0.626, 0.9087, 0.773], ["O", 0.1653, 0.4198, 0.4], ["Ta", 0.0123, 0.1953, 0.7634], ["Al", 0.1536, 0.7, 0.4976], ["O", 0.9513, 0.9002, 0.3273], ["O", 0.5113, 0.3499, 0.4383], ["Ta", 0.102, 0.9828, 0.6768], ["O", 0.5327, 0.8522, 0.5965], ["Ta", 0.6284, 0.524, 0.4015], ["O", 0.1025, 0.845, 0.5107], ["O", 0.6643, 0.6426, 0.3426], ["O", 0.6006, 0.2055, 0.9291], ["Ta", 0.3198, 0.5961, 0.4083], ["O", 0.3668, 0.7942, 0.5128], ["O", 0.0869, 0.1263, 0.6465], ["O", 0.2771, 0.4617, 0.279], ["O", 0.2861, 0.2461, 0.2307], ["O", 0.7712, 0.9794, 0.2814], ["O", 0.1723, 0.4088, 0.7678], ["O", 0.6546, 0.7889, 0.523], ["O", 0.7412, 0.2321, 0.2486], ["O", 0.2026, 0.7703, 0.8663], ["O", 0.1049, 0.499, 0.5087], ["O", 0.9386, 0.7202, 0.8112], ["O", 0.0962, 0.8884, 0.621], ["O", 0.535, 0.3622, 0.5375], ["O", 0.413, 0.1068, 0.265], ["O", 0.4646, 0.4691, 0.7815], ["O", 0.9526, 0.1434, 0.3558], ["O", 0.5274, 0.0892, 0.5379], ["O", 0.2976, 0.3387, 0.5868], ["Al", 0.0316, 0.7736, 0.57], ["Ta", 0.3599, 0.1703, 0.4217], ["O", 0.1156, 0.9812, 0.8525], ["O", 0.8997, 0.3714, 0.4264], ["Ta", 0.3583, 0.5293, 0.7497], ["O", 0.7309, 0.8923, 0.3851], ["O", 0.7187, 0.7869, 0.7735], ["O", 0.3991, 0.04, 0.4487], ["O", 0.9525, 0.8123, 0.709], ["Ta", 0.6866, 0.3982, 0.682], ["O", 0.7879, 0.1401, 0.6226], ["O", 0.3533, 0.2334, 0.8935], ["Ta", 0.5069, 0.2092, 0.8778], ["Al", 0.0626, 0.07, 0.3528], ["O", 0.6501, 0.9194, 0.7], ["O", 0.0424, 0.1341, 0.5441], ["Ta", 0.8331, 0.1765, 0.2955], ["O", 0.0729, 0.0792, 0.742], ["O", 0.2737, 0.216, 0.4874], ["O", 0.6011, 0.909, 0.8408], ["O", 0.2308, 0.7017, 0.433], ["O", 0.5233, 0.0075, 0.7569], ["Al", 0.1128, 0.2319, 0.5964], ["Al", 0.9318, 0.4414, 0.4851], ["O", 0.5454, 0.2666, 0.7281], ["Al", 0.3654, 0.2251, 0.2944], ["O", 0.4302, 0.4856, 0.3813], ["Ta", 0.7627, 0.8424, 0.3239], ["Al", 0.8975, 0.4665, 0.3722], ["Al", 0.7269, 0.6763, 0.6053], ["O", 0.3915, 0.5232, 0.5094], ["O", 0.6313, 0.9769, 0.4656], ["O", 0.6964, 0.5562, 0.6548], ["Ta", 0.6918, 0.8482, 0.4549], ["O", 0.9729, 0.2504, 0.7051], ["O", 0.1578, 0.1127, 0.4098], ["Ta", 0.4634, 0.6999, 0.5426], ["O", 0.7333, 0.4556, 0.3755], ["O", 0.4875, 0.4063, 0.2945], ["O", 0.4257, 0.029, 0.8436], ["O", 0.1893, 0.1788, 0.3104], ["Al", 0.1671, 0.2839, 0.2645], ["O", 0.9803, 0.1949, 0.4529], ["Ta", 0.6261, 0.2712, 0.5584], ["Al", 0.1133, 0.8345, 0.8321], ["O", 0.7482, 0.6701, 0.4435], ["Al", 0.3775, 0.3616, 0.5262], ["Al", 0.3816, 0.4997, 0.621], ["O", 0.9072, 0.3335, 0.3394], ["O", 0.3694, 0.4935, 0.6839], ["O", 0.8509, 0.6814, 0.567], ["O", 0.5801, 0.7226, 0.2751], ["O", 0.8044, 0.3531, 0.5315], ["O", 0.0687, 0.841, 0.4129], ["O", 0.3078, 0.8854, 0.3511], ["O", 0.9642, 0.611, 0.474], ["Al", 0.4772, 0.9715, 0.4885], ["Al", 0.9569, 0.7689, 0.4624], ["O", 0.3606, 0.1929, 0.7962], ["Ta", 0.3749, 0.0469, 0.7598], ["O", 0.626, 0.3491, 0.8336], ["O", 0.1077, 0.6663, 0.5699], ["O", 0.3058, 0.591, 0.5923], ["Al", 0.984, 0.2863, 0.3959], ["Al", 0.5486, 0.3683, 0.7806], ["O", 0.9943, 0.2343, 0.2556], ["O", 0.4464, 0.7212, 0.763], ["O", 0.4003, 0.1736, 0.3554], ["Al", 0.9158, 0.2923, 0.6526], ["O", 0.1171, 0.2287, 0.8336], ["O", 0.9059, 0.9139, 0.47], ["Ta", 0.4577, 0.9864, 0.309], ["O", 0.5078, 0.7012, 0.4405], ["O", 0.7177, 0.5132, 0.7485], ["O", 0.0542, 0.36, 0.6079], ["O", 0.4632, 0.8709, 0.2653], ["O", 0.8573, 0.406, 0.6735], ["Al", 0.1533, 0.7672, 0.3832], ["O", 0.7901, 0.8523, 0.6266], ["O", 0.5438, 0.6081, 0.5935], ["O", 0.8218, 0.0736, 0.7802], ["O", 0.0375, 0.6174, 0.3538], ["Ta", 0.0616, 0.1034, 0.4783], ["Ta", 0.4484, 0.548, 0.3111], ["O", 0.6042, 0.2748, 0.6273], ["Al", 0.1296, 0.5214, 0.5728], ["Ta", 0.8304, 0.7108, 0.7596], ["O", 0.6411, 0.0853, 0.3328], ["O", 0.3761, 0.6693, 0.3479], ["H", 0.3498, 0.3156, 0.2078], ["H", 0.5386, 0.784, 0.2641], ["H", 0.7863, 0.2917, 0.2207], ["H", 0.4163, 0.1027, 0.2297], ["H", 0.1785, 0.7358, 0.8992], ["H", 0.3713, 0.9321, 0.8567], ["H", 0.1556, 0.3266, 0.8421], ["H", 0.6142, 0.9642, 0.8696]]}, "definitions": "The barrier for holes is the channel's valence edge less the insulator's, and that for electrons is the insulator's conduction edge less the channel's. By our own rule, the glass's valence edge passes over one filled level for every 20 anions, which in oxides usually puts it 0.2 to 0.7 eV under the highest, and with nitrogen can put it further. Its conduction edge passes over up to as many empty levels that are spread over fewer than ten atoms.", "run_times": ["r²SCAN and HSE06 on the channel in our DFT code, 2 runs (3 to 12 atoms): 22 to 28 s each on 16 vCPUs (AMD EPYC, Intel Xeon).", "melt, quench and vibrations of the glass with PET-MAD, 6 runs (108 atoms): 1,697 to 1,790 s each on 4 vCPUs (AMD EPYC).", "r²SCAN relaxation of the glass in our DFT code, 6 runs (108 atoms): 125 to 575 s each on 16 vCPUs (AMD EPYC).", "levels of the glass in our DFT code, once with HSE06 and twice with dielectric-dependent PBE0, 6 runs (108 atoms): 189 to 618 s each on 16 vCPUs (AMD EPYC, Intel Xeon).", "melt and quench of the film with PET-MAD, 16 runs (132 atoms): 754 to 1,590 s each on 4 vCPUs (Intel Xeon).", "relaxation of the sheet on the film with PET-MAD and D3, 16 runs (168 atoms): 321 to 772 s each on 4 vCPUs (AMD EPYC).", "r²SCAN+rVV10 relaxation of the stack in our DFT code, 16 runs (168 atoms): 78 to 304 s each on 16 vCPUs (AMD EPYC, Intel Xeon)."]}